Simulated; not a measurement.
{"formula": "HfFe4Rh", "space_group": "F-43m", "property": "orbital make-up of the electronic states", "method": {"name": "r²SCAN, with Löwdin's projections of the states", "program": "our DFT code", "known_error": "In our tests on 61 crystals, our DFT code and VASP agreed within 0.05 eV on a centre and 1 point on a share nine times in ten, but another choice of orbitals often changes a share by 10 to 60% of itself, and typically moves a centre by 0.1 eV, or by 0.3 for an early metal's d and 0.7 for a metal's p."}, "notes": ["Our DFT code projects the states on free atoms' orbitals, made orthogonal by Löwdin's method, and our own script averages over energy, so counts and shares are approximate.", "A shell's centre is the mean energy of the middle 80% of its filled states, over all its element's atoms, and its marks are the means around their 10% and 90% points. Its count includes its share of the bonds, so a formally empty shell has one too.", "Energies are from the Fermi level, and states are counted down to −12 eV, or −17 for Hf 5d. A shell may have gaps between its marks, so its centre is a mean and needn't be a level. Weight in a distant band can pull a mark far out, and the centre too.", "Densities of states are of both spins, and are converged to about 5%, except beside narrow peaks and in dips. Those at the Fermi level are averaged over about 0.1 eV, so beside a steep edge they take in its tail.", "The rest of the states lies in shells that aren't named, such as most elements' outer s, or in no orbital, as between the atoms. Most metals' empty p shells aren't projected on, so their neighbours' counts and shares take in part of that weight.", "These states are calculated without spin–orbit coupling, which would split Hf 5d.", "The remaining notes are on the crystal's structure and ground state.", "r²SCAN puts the magnetic metals Cr, Fe and Co too low in energy beside many of their compounds, so one that has been made can seem unstable, most of all where that element is among its competing phases.", "The magnetic orders were compared without spin–orbit coupling, which is strong on Rh, and can change which is lowest.", "r²SCAN can give a metal moments that are too large, or that the real one lacks, and can choose the wrong order."], "structure": {"cell": {"a": 6.873}, "sites": [["Hf", "4a", 0, 0, 0], ["Fe", "16e", 0.6246, 0.6246, 0.6246], ["Rh", "4c", 0.25, 0.25, 0.25]], "relaxed_in": "r²SCAN", "starting_structure": "a calculated one from the Alexandria database"}, "values": {"filled_shells": {"Hf 5d": {"electrons_per_atom": 3.2, "centre_eV": -2.67, "lower_mark_eV": -5.0, "upper_mark_eV": -0.8}, "Fe 3d": {"electrons_per_atom": 6.7, "centre_eV": -2.65, "lower_mark_eV": -4.6, "upper_mark_eV": -1.0}, "Rh 4d": {"electrons_per_atom": 8.3, "centre_eV": -2.78, "lower_mark_eV": -4.6, "upper_mark_eV": -1.2}}, "states_at_the_fermi_level_per_eV_per_atom": 0.69, "mean_states_per_eV_per_atom_in_ranges_from_the_fermi_level": {"−1.5 to 0 eV": 1.07, "−0.3 to 0 eV": 0.66, "0 to 0.3 eV": 0.93, "0 to 1.5 eV": 0.75}, "shares_at_the_fermi_level_percent": {"Fe 3d": 57, "Rh 4d": 18, "Hf 5d": 14, "the rest": 11}, "states_at_the_fermi_level_per_eV_per_atom_of_its_element": {"Hf 5d": 0.57, "Fe 3d": 0.59, "Rh 4d": 0.74}}, "ground_state": {"method": "r²SCAN", "program": "our DFT code", "energy_above_hull_meV_per_atom": 99, "magnetic_order": "ferromagnetic"}, "notes_on_the_results": {"notes": ["Within 1.5 eV of the Fermi level the density of states, per eV and atom and averaged over about 0.1 eV, is highest (2.31) at the lower end of that range. Within 1.5 eV of the Fermi level it is lowest (0.38) at −0.55 eV."]}, "run_times": {"this_property": ["Our DFT code, r²SCAN single point with density of states (6 atoms, 9×9×9 k-mesh, 17×17×17 k-mesh for the density of states, spin-polarised): 2.1 min on 4 vCPUs (Intel Xeon)."]}}